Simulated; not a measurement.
{"formula": "SrYAgSe3", "space_group": "P2_1/m", "property": "orbital make-up of the electronic states", "method": {"name": "r²SCAN+rVV10, with Löwdin's projections of the states", "program": "our DFT code", "known_error": "In our tests on 61 crystals, our DFT code and VASP agreed within 0.05 eV on a centre and 1 point on a share nine times in ten, but another choice of orbitals often changes a share by 10 to 60% of itself, and typically moves a centre by 0.1 eV, or by 0.3 for an early metal's d and 0.7 for a metal's p."}, "notes": ["Our DFT code projects the states on free atoms' orbitals, made orthogonal by Löwdin's method, and our own script averages over energy, so counts and shares are approximate.", "A shell's centre is the mean energy of the middle 80% of its filled states, over all its element's atoms, and its marks are the means around their 10% and 90% points. Its count includes its share of the bonds, so a formally empty shell has one too.", "Energies are from the valence-band top, and states are counted down to −12 eV, or −17 for Y 4d and Se 4p. A shell may have gaps between its marks, so its centre is a mean and needn't be a level. Weight in a distant band can pull a mark far out, and the centre too.", "The shares of the highest filled and the lowest empty state are means over any states that are degenerate with them. Those within 0.3 eV can differ, since a flatter band nearby can outweigh that state.", "The rest of the states lies in shells that aren't named, such as most elements' outer s, or in no orbital, as between the atoms. Most metals' empty p shells aren't projected on, so their neighbours' counts and shares take in part of that weight.", "The empty d shell of Sr is projected on for the shares, and not for the counts.", "The d shells of Sr and Y are wide enough to take in part of the neighbours' states, so their weight in the filled states can be too high.", "These states are calculated without spin–orbit coupling, which would split Se 4p.", "The remaining notes are on the crystal's structure and ground state.", "r²SCAN+rVV10 puts Cu's and Ag's filled d levels too high, so such a compound's gap is typically 0.6 to 1.1 eV too narrow, and can close."], "caution": "The crystal's structure or ground state is in some doubt; see the notes after the results.", "values": {"filled_shells": {"Ag 4d": {"electrons_per_atom": 9.8, "centre_eV": -4.06, "lower_mark_eV": -4.9, "upper_mark_eV": -2.0}, "Y 4d": {"electrons_per_atom": 1.8, "centre_eV": null, "lower_mark_eV": null, "upper_mark_eV": -1.4}, "Se 4p": {"electrons_per_atom": 5.0, "centre_eV": -2.38, "lower_mark_eV": -4.2, "upper_mark_eV": -0.9}}, "shares_within_0.3_eV_of_the_valence_band_top_percent": {"Se 4p": 72, "Ag 4d": 19, "Sr 4d": 4, "Y 4d": 3, "the rest": 1}, "shares_within_0.3_eV_of_the_conduction_band_bottom_percent": {"Y 4d": 58, "Sr 4d": 27, "Se 4p": 7, "Ag 4d": 1, "the rest": 7}, "shares_of_the_highest_filled_state_percent": {"Se 4p": 75, "Ag 4d": 18, "Sr 4d": 3, "Y 4d": 2, "the rest": 1}, "shares_of_the_lowest_empty_state_percent": {"Y 4d": 57, "Sr 4d": 29, "Se 4p": 5, "Ag 4d": 1, "the rest": 8}}, "structure": {"cell": {"a": 8.379, "b": 4.149, "c": 9.244, "beta": 104.37}, "sites": [["Ag", "2e", 0.0893, 0.25, 0.0845], ["Sr", "2e", 0.2002, 0.25, 0.7439], ["Y", "2e", 0.6772, 0.25, 0.6649], ["Se", "2e", 0.0963, 0.25, 0.3713], ["Se", "2e", 0.5617, 0.25, 0.3439], ["Se", "2e", 0.7388, 0.25, 0.9836]], "relaxed_in": "r²SCAN+rVV10", "starting_structure": "a calculated one from the Open Quantum Materials Database"}, "ground_state": {"method": "r²SCAN+rVV10", "program": "our DFT code", "energy_above_hull_meV_per_atom": 0, "magnetic_order": "none"}, "notes_on_the_results": {"notes": ["Part of Y 4d lies far down, among the s bands, which pull its lower mark down to −11.1 eV, and can pull its centre too, which comes out at −3.37 eV, so neither is given as a value.", "The remaining notes are on the crystal's structure and ground state.", "The crystal's relaxation moved far from the starting structure."]}, "run_times": {"this_property": ["Our DFT code, r²SCAN+rVV10 single point with density of states, 2 runs (12 atoms, 54 k-points, 686-point k-mesh for the density of states): 48 to 49 s each on 16 vCPUs (AMD EPYC).", "Of these, the runs added for the analysis of the shells (methods run: r²SCAN+rVV10) used 13 vCPU-minutes.", "Of these, the runs added for the analysis of the band edges (methods run: r²SCAN+rVV10) used 13 vCPU-minutes.", "A calculation may also rest on runs that weren't added for it."]}}